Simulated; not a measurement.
{"material": "amorphous Al₃₈La₃₇Si₂₅ oxide", "family": "silicate glasses and oxynitrides", "design": {"base": "Si", "second": "La", "second_percent": 37, "third": "Al", "third_percent": 38, "fourth": null, "fourth_percent": 0, "nitrogen": 0}, "nominal_atomic_percent": {"Al": 14.48, "La": 14.1, "O": 61.9, "Si": 9.52}, "method": "One cell of this glass, which learned potentials quenched from the melt and DFT then relaxed. One cell's values scatter about the glass's. Springs kept the hot anions from pairing. So fast a quench leaves more disorder than a real glass has, and the composition may really crystallise or unmix. VASP then calculated the cells in r²SCAN+rVV10 at one k-point, without spin. A cell counts as relaxed if no force is over 0.15 eV/Å. A learned potential proposes how the ions follow a strain or a field, and directions in which it slides are pinned. That can leave one cell's modulus a fifth too high. The moduli are Voigt's averages, an upper bound. Neighbours are counted within 1.32 times the cation's usual distance to its three nearest anions, and their means are over the cations. The mean bond length averages each kind of bond's median. The formation energy is from the elements' crystals and molecules, whose runs had their own cutoff and k-meshes, with no correction. The electrons' responses are plain r²SCAN's. The spectrum is of independent electrons on a finer mesh, with the empty bands raised by HSE06's shift. Tauc's line is fitted where α is 30,000 to 200,000 per cm, and no gap is given where it ends well below the cells' lowest transitions. The index is at 633 nm, from ε∞ in a finite field, with that spectrum's dispersion.", "check_against_measurements": {"summary": "Against measurements on dense films and bulk glasses of oxides and oxynitrides, this method's mean error, and its root-mean-square error in a change, were: density 1% low and 5% (45 cases); Young's modulus 18% low and 21% (29 cases); index 1% high and 3% (34 cases); dielectric constant κ 3% low and 37% (76 cases); Tauc gap 13% low and 23% (31 cases, and 1 with no value). Over amorphous materials of all sorts, they were 1% high and 2% for 50 bond lengths, and 1% high and 13% for 53 coordination numbers. No formation energy or thermal conductivity was compared.", "properties": {"density": {"bar": "met", "least_change_taken_as_resolved": "12%"}, "Young's modulus": {"bar": "missed, with an error in a change of 21% (23% among films), against a bar of 11% and 64% for predicting no change", "least_change_taken_as_resolved": "26%"}, "refractive index": {"bar": "missed, with an error in a change of 4.1% among films, against a bar of 3.5% and 19% for predicting no change", "least_change_taken_as_resolved": "7%"}, "dielectric constant κ": {"bar": "missed, with an error in a change of 37% (45% among films), against a bar of 15% and 90% for predicting no change", "least_change_taken_as_resolved": "45%"}, "Tauc gap": {"bar": "missed, with an error in a change of 23%, against a bar of 9% and 39% for predicting no change", "least_change_taken_as_resolved": "26%"}, "mean bond length": {"bar": "missed, with an error in a change of 2.7% among films, against a bar of 2% and 22% for predicting no change", "least_change_taken_as_resolved": "4%"}, "mean coordination number": {"bar": "missed, with an error in a change of 13% (15% among films), against a bar of 10% and 69% for predicting no change", "least_change_taken_as_resolved": "17%"}}}, "atoms_in_the_cell": {"Al": 14, "La": 14, "O": 62, "Si": 10}, "density_g_per_cm3": 4.538, "youngs_modulus_gpa": 106.164, "mean_coordination": 5.474, "mean_bond_length_angstrom": 2.144, "formation_energy_ev_per_atom": -3.4, "bulk_modulus_gpa": 82.944, "shear_modulus_gpa": 41.255, "failures": [], "structure_from_the_learned_potential": {"cubic_cell_side_angstrom": 10.976, "positions_angstrom": {"Al": [[0.513, 10.246, 2.586], [10.173, 0.615, 7.973], [2.924, 10.654, 0.659], [0.645, 6.921, 5.528], [9.872, 9.455, 5.565], [7.461, 2.161, 3.84], [1.985, 9.804, 6.047], [3.319, 10.833, 3.59], [8.799, 8.296, 1.368], [8.208, 3.18, 8.424], [1.078, 2.256, 6.113], [5.76, 4.519, 2.368], [0.662, 6.687, 9.343], [9.115, 0.302, 3.041]], "La": [[5.351, 3.909, 9.893], [3.928, 7.773, 8.863], [9.022, 4.936, 0.522], [3.048, 0.934, 8.291], [5.324, 9.879, 6.077], [3.594, 7.596, 3.141], [8.085, 8.483, 8.717], [3.056, 4.304, 4.661], [0.4, 2.534, 2.537], [0.455, 3.091, 9.637], [6.143, 9.943, 2.322], [8.577, 0.965, 0.153], [9.373, 4.562, 4.587], [6.153, 5.632, 6.572]], "O": [[10.468, 5.902, 6.454], [0.031, 2.074, 7.466], [7.912, 7.663, 2.746], [5.796, 6.634, 9.804], [8.593, 4.233, 6.916], [6.469, 10.782, 0.098], [2.866, 3.423, 9.295], [6.525, 5.44, 1.031], [7.054, 3.719, 3.203], [4.188, 5.198, 7.932], [6.459, 3.083, 7.749], [1.728, 0.605, 6.102], [9.532, 10.245, 7.099], [10.191, 10.241, 4.024], [4.742, 1.21, 6.793], [3.904, 10.196, 10.208], [1.713, 0.375, 3.167], [10.081, 4.518, 2.416], [4.976, 0.183, 3.999], [2.917, 1.45, 0.618], [7.559, 6.153, 4.809], [0.521, 0.045, 9.134], [8.913, 1.531, 8.81], [5.361, 7.752, 7.105], [10.122, 2.767, 0.363], [5.038, 1.419, 9.544], [7.455, 0.933, 2.601], [1.696, 5.709, 8.278], [1.073, 8.565, 2.746], [5.318, 7.856, 1.244], [7.952, 6.438, 7.786], [1.248, 10.102, 0.524], [7.773, 7.589, 0.09], [2.284, 6.494, 5.082], [5.071, 3.617, 5.626], [9.779, 9.499, 10.334], [5.985, 9.942, 8.638], [1.609, 6.167, 2.106], [9.261, 1.979, 3.9], [8.572, 9.937, 1.808], [4.561, 5.454, 3.227], [4.819, 3.372, 1.253], [9.674, 4.435, 8.974], [7.559, 3.416, 10.14], [0.727, 3.276, 4.766], [0.533, 8.692, 5.932], [1.208, 8.348, 9.588], [3.008, 2.634, 3.021], [3.104, 9.456, 4.732], [2.321, 3.42, 6.875], [10.708, 6.707, 3.998], [10.044, 6.881, 8.743], [0.621, 5.513, 10.711], [3.199, 6.168, 10.886], [10.415, 0.534, 1.83], [6.958, 1.757, 5.462], [2.159, 3.865, 0.956], [5.922, 8.281, 4.268], [3.106, 9.666, 7.416], [3.671, 9.941, 2.05], [8.32, 8.64, 5.299], [10.224, 7.276, 1.368]], "Si": [[0.409, 9.685, 10.137], [5.793, 2.383, 6.391], [5.432, 10.864, 9.859], [6.251, 6.922, 0.353], [9.401, 5.6, 7.732], [1.99, 5.479, 0.643], [7.463, 7.667, 4.281], [2.759, 4.491, 8.061], [0.324, 7.14, 2.559], [3.332, 2.766, 1.47]]}}, "structure_relaxed_by_dft": {"cubic_cell_side_angstrom": 10.957, "positions_angstrom": {"Al": [[0.516, 10.228, 2.598], [10.151, 0.609, 7.956], [2.932, 10.624, 0.648], [0.645, 6.907, 5.525], [9.842, 9.429, 5.562], [7.449, 2.159, 3.844], [1.969, 9.789, 6.036], [3.323, 10.828, 3.582], [8.794, 8.286, 1.358], [8.186, 3.171, 8.416], [1.062, 2.256, 6.091], [5.765, 4.516, 2.371], [0.658, 6.672, 9.335], [9.105, 0.304, 3.044]], "La": [[5.344, 3.896, 9.887], [3.9, 7.757, 8.857], [9.016, 4.944, 0.523], [3.028, 0.938, 8.27], [5.294, 9.848, 6.062], [3.605, 7.584, 3.129], [8.097, 8.491, 8.712], [3.046, 4.306, 4.659], [0.409, 2.531, 2.536], [0.437, 3.085, 9.601], [6.143, 9.931, 2.302], [8.564, 0.961, 0.159], [9.355, 4.555, 4.586], [6.131, 5.631, 6.568]], "O": [[10.448, 5.901, 6.451], [0.009, 2.078, 7.438], [7.905, 7.657, 2.732], [5.79, 6.617, 9.771], [8.561, 4.238, 6.91], [6.484, 10.727, 0.066], [2.837, 3.395, 9.295], [6.513, 5.428, 1.026], [7.059, 3.727, 3.217], [4.177, 5.169, 7.935], [6.444, 3.084, 7.747], [1.699, 0.601, 6.089], [9.511, 10.204, 7.107], [10.175, 10.215, 4.026], [4.725, 1.208, 6.777], [3.91, 10.161, 10.176], [1.714, 0.378, 3.167], [10.066, 4.521, 2.415], [4.986, 0.191, 3.979], [2.947, 1.434, 0.628], [7.53, 6.141, 4.793], [0.531, 0.063, 9.109], [8.893, 1.52, 8.795], [5.269, 7.713, 7.055], [10.122, 2.766, 0.368], [5.036, 1.413, 9.516], [7.451, 0.949, 2.585], [1.677, 5.683, 8.267], [1.087, 8.552, 2.74], [5.302, 7.848, 1.227], [7.941, 6.469, 7.748], [1.252, 10.091, 0.516], [7.769, 7.572, 0.089], [2.283, 6.485, 5.072], [5.06, 3.616, 5.621], [9.762, 9.501, 10.308], [5.99, 9.912, 8.588], [1.612, 6.141, 2.115], [9.252, 1.976, 3.909], [8.562, 9.927, 1.809], [4.559, 5.447, 3.228], [4.835, 3.356, 1.269], [9.631, 4.431, 8.962], [7.547, 3.405, 10.133], [0.722, 3.301, 4.756], [0.526, 8.672, 5.928], [1.206, 8.334, 9.562], [3.014, 2.627, 3.035], [3.101, 9.455, 4.728], [2.312, 3.395, 6.867], [10.687, 6.702, 3.999], [10.016, 6.866, 8.753], [0.616, 5.494, 10.697], [3.195, 6.156, 10.867], [10.406, 0.535, 1.834], [6.961, 1.754, 5.471], [2.169, 3.847, 0.964], [5.899, 8.269, 4.234], [3.081, 9.657, 7.411], [3.675, 9.923, 2.046], [8.281, 8.637, 5.291], [10.219, 7.269, 1.356]], "Si": [[0.416, 9.679, 10.11], [5.783, 2.379, 6.388], [5.432, 10.833, 9.814], [6.245, 6.91, 0.341], [9.372, 5.605, 7.718], [1.988, 5.458, 0.647], [7.441, 7.655, 4.264], [2.746, 4.465, 8.055], [0.331, 7.126, 2.559], [3.344, 2.753, 1.48]]}}, "run_times": ["melt and quench on the learned potential PET-MAD-S 1.6 (with VASP's single points, to correct its pressure), 6 runs (97 to 100 atoms): 4,461 to 7,065 s each on 4 vCPUs (AMD EPYC, Intel Xeon).", "r²SCAN+rVV10 relaxation in VASP, 6 runs (97 to 100 atoms): 373 to 1,800 s each on 16 vCPUs (AMD EPYC, Intel Xeon).", "r²SCAN response to a field in VASP, 4 runs (97 to 100 atoms): 1,443 to 2,011 s each on 16 vCPUs (AMD EPYC, Intel Xeon).", "r²SCAN+rVV10 force constants in VASP, 4 runs (97 to 100 atoms): 913 to 1,250 s each on 16 vCPUs (AMD EPYC).", "r²SCAN+rVV10 elastic constants in VASP, 6 runs (97 to 100 atoms): 1,211 to 1,778 s each on 16 vCPUs (AMD EPYC, Intel Xeon).", "HSE06 levels in VASP, 4 runs (97 to 100 atoms): 272 to 330 s each on 16 vCPUs (AMD EPYC).", "r²SCAN optical spectrum in VASP, 4 runs (97 to 100 atoms): 713 to 1,124 s each on 16 vCPUs (AMD EPYC, Intel Xeon).", "r²SCAN response to a field in VASP (again, by damped steps, as the Born charges had missed their sum rule) (97 atoms): 2,501 s on 16 vCPUs (AMD EPYC)."]}